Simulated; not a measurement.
{"formula": "KSeO2F", "space_group": "P2_1/m", "property": "large polarons", "method": {"name": "r²SCAN, by Fröhlich's model and Feynman's solution of it, from the band masses, the Born charges and the vibrations at Γ", "program": "dft", "known_error": "In our tests on six simple semiconductors and halides, the electrons' coupling lay within 20% of the value that follows from measurements in five (listed by Devreese, arXiv:cond-mat/0004497) and was half of it in CuCl (whose measured phonon we took from memory), and holes, edges of d or f bands and compounds of Pb, Bi or Po weren't tested."}, "notes": ["Spin–orbit coupling is left out. Where an edge is made of the levels of Se, other than s levels, it can change that carrier's mass severalfold, and the other values change with the mass.", "Masses are in electron masses, at the polar phonons' energy from each band edge, and α is the Fröhlich coupling. The model leaves out short-range forces, which can trap a carrier whatever its α.", "Here k is in the reciprocal vectors of the cell that is given.", "The remaining notes are on the crystal's structure and ground state.", "The gap in r²SCAN is typically 20 to 30% too narrow, by our tests."], "caution": "Some of these results are doubtful; see the notes after them.", "structure": {"cell": {"a": 4.532, "b": 5.991, "c": 7.171, "beta": 109.75}, "sites": [["K", "2e", 0.1537, 0.25, 0.3237], ["Se", "2e", 0.4394, 0.25, 0.8477], ["O", "4f", 0.3622, 0.03, 0.7028], ["F", "2e", 0.0664, 0.25, 0.9117]], "relaxed_in": "r²SCAN", "starting_structure": "a calculated one from the Materials Project"}, "values": {"electron_frohlich_coupling": 7.95, "electron_polaron_binding_meV": null, "electron_polaron_mass_m_e": null, "hole_frohlich_coupling": 10.3, "hole_polaron_binding_meV": null, "hole_polaron_mass_m_e": null, "mean_longitudinal_polar_phonon_meV": 31}, "ground_state": {"method": "r²SCAN", "program": "dft", "energy_above_hull_meV_per_atom": 0, "magnetic_order": "none"}, "notes_on_the_results": {"notes": ["ε∞ is 2.43 and ε₀ is 5.97, and 1/ε∞ − 1/ε₀, as a mean over directions, is 0.242. The longitudinal polar modes that screen most lie between 13 and 108 meV. One mean stands for them only roughly.", "Electrons, at the zone-boundary point k = (0.5, 0, −0.5): the conductivity mass is 1.1, and α uses ⟨√m⟩² = 2.1. Summed over the polar modes, α is 7.95, and with a mean phonon of 30 meV the length √(ħ/2mω) is 7.9 Å. The polaron is bound by 288 meV, and its mass is 330. With the band's anisotropy, the coupling is taken to add to the polaron's mass as α = 12.30 would in a round band. By direction and band, the masses run from about 0.41 to 20 or more, so one mass stands for them only roughly. The polaron's binding and mass count as no value, since so strongly coupled a carrier may well trap itself and hop, which a large polaron's model doesn't describe.", "Holes, at a point near k = (0.5, 0.2, 0): the conductivity mass is 3.1, and α uses ⟨√m⟩² = 3.5. Summed over the polar modes, α is 10.29, and with a mean phonon of 31 meV the length √(ħ/2mω) is 5.9 Å. The polaron is bound by 435 meV, and its mass is 680. With the band's anisotropy, the coupling is taken to add to the polaron's mass as α = 11.38 would in a round band. By direction and band, the masses run from about 1.8 to 7.8 or more, so one mass stands for them only roughly. The polaron's binding and mass count as no value, since so strongly coupled a carrier may well trap itself and hop, which a large polaron's model doesn't describe."]}, "run_times": {"this_property": ["r²SCAN DFPT Γ-point phonons, permittivity and Born charges with their ground state (10 atoms, 60 k-points, further k-points of its own for the field's response): 25 s on 16 vCPUs (AMD EPYC).", "r²SCAN single point with band energies, 2 runs (10 atoms, 60 k-points): 7 s (bands at 10 k-points) and 16 s (bands at 105 k-points) on 4 vCPUs (AMD EPYC).", "r²SCAN single point with band energies (10 atoms, 60 k-points, bands at 196 k-points): 10 s on 16 vCPUs (AMD EPYC).", "Together these used 11 vCPU-minutes."]}}